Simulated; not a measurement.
{"what": "the O 1s, Si 2p and Hf 4f XPS lines at a defect", "defect": "a vacancy of Si", "place": "0.3 Å into the Si from interface 1, the upper (001) face of Si under HfO₂", "stack": "HfO₂ on Si(001)", "series": ["XPS lines: the Si vacancy in a stack of HfO₂ on Si(001), by its depth at interface 1, the upper (001) face of Si under HfO₂"], "model": "The clean cell has 237 atoms and is 10.9 × 10.9 Å in the plane. It repeats 17 Å of Si and 14 Å of amorphous HfO₂, with no vacuum. The cell is a periodic stack of 17 Å of Si(001), at its own r²SCAN lattice in the plane, and 14 Å of amorphous HfO₂, of about 10.0 g/cm³. The channel's two faces have 24 Si–O and 4 Si–H bonds, and 2 Si–Si between their own atoms. The film has just enough oxygen to close every shell. The learned potentials NEP89 and PET-MAD melted the film and cooled it over about 160 ps, with restraints that kept the faces' chosen bonds, the layers and a small dipole, and kept it from crystallising. It was chosen from several such quenches for a clean gap and a weak field in the channel, in r²SCAN. r²SCAN made and undid 24 defects in it, to let it settle, and relaxed its atoms and its period. A real interface has many local structures, and this is only one model.", "method": "XPS binding energies by ΔSCF in VASP 6.6.1, with plane waves to 420 eV and PAW potentials, in the screened hybrid HSE06, the meta-GGA r²SCAN and the GGA PBEsol, each self-consistent. A binding energy is the total energy with one core electron taken from one atom, less the ground state's, with the atoms held. The valence electrons relax about the hole. The hole is spherical and has no spin, and the other core electrons are frozen, so there are no multiplets, spin–orbit splittings, satellites or widths. The structures were relaxed beforehand in our DFT code's HSE06. The runs have the one k-point (¼, ¼, ¼). The electron leaves the cell, and the hole's periodic images are removed by this study's own solution of Komsa and Pasquarello's model, with the layers' calculated optical permittivities. That leaves a lone hole at its nearest interface, with the thick layer on each side going on for ever, and with any layer of under 8.5 Å between them as it is. No layer has free carriers. The defect has the lowest form that a search found near its site, from starts that were built by rule or proposed by learned potentials. It's named as it was built, and its bonds show what it became. Only a few of the added and near atoms have a hole. Most near ones were picked for a bond to an added atom or for the largest change of their potential in our DFT code, so they aren't typical. Each charge has the spin that a search for lower electronic states found in our DFT code, and keeps it with the hole. Of the charges that stayed at the defect, those given are up to three that HSE06 has lowest as the Fermi level crosses the gap of Si, with the one at its top, and the neutral one of a bare O vacancy. None under −4 was tried, and those over +4 only for some impurities and added protons. The defect's own images are removed by that model too, with static permittivities, and its cell is lined up with the clean stack at the far atoms. The PAW files are H, Hf_sv_GW, O and Si_GW. VASP's warning from BRMIX comes once, as a charged cell's run starts from neutral atoms' densities, and is harmless there. Where mixing didn't settle, a run went on by direct minimisation, and any error from FEXCP is that first try's.", "known_errors": "Against measurements, this study's HSE06 values (r²SCAN's at metals) were off on average by 0.32 eV (28.4%) in 55 shifts of atoms at interfaces or defects (with the right sign in 50 of the 51 of 0.3 eV or more), 0.33 eV (12.1%) in 16 shifts between layers (with the right sign in 16 of the 16 of 0.3 eV or more) and 0.42 eV (42% of a typical shift of 1 eV) in 38 lines counted from another element's or from a metal's Fermi level. Our marks are 25% with nine right signs in ten for each of the first two groups, and 0.5 eV for the third. By those, the first misses. Without GeO₂'s values, whose miss led us to change Ge's PAW file, the first group was 0.29 eV (26.6%) off, and the first misses. 49 more measured values have no calculated one. A measured peak's assignment to a bonding is itself often inferred, and some were measured on another shell, as Ga's and Ge's 3d. Of the shifts in the first two groups, O's 12 were 0.50 eV (32.1%) off; Si's 36 were 0.20 eV (10.8%) off. As a test of the frozen core, HSE06's shifts between gas molecules were set against all-electron ΔSCF in PySCF: O 1s was, on average over 15 shifts, 0.02 eV (1%) off; Si 2p was, on average over 5 shifts, 0.26 eV (12%) too large; Hf 4f was, on average over 3 shifts, 0.29 eV (21%) too large. In r²SCAN, a cell of twice the area moved six shifts in three clean stacks by up to 0.04 eV (4% of a shift of 1 eV), and a 4 × 4 mesh of k-points by up to 0.01. A shift between two layers includes this model's interface dipole. Its error can only be judged from the band offsets, which have the functional's own error too. In our DFT code's HSE06 its barrier for holes from Si into amorphous HfO₂, as a mean over its interfaces, is 0.20 eV (8%) under the median of 6 laboratories' measurements, which span 0.6 eV. Over this study's defects the size checks average 0.02, 0.03 and 0.07 eV at charges 0, ±1 and ±2 (about 9, 3 and 6% of the initial-state changes), though far-reaching forms have none. At ±3 and ±4, where few have one, the correction for the defect's images averages 0.4 eV (25%). No higher charge has one, so those are the least sure. ", "notes": ["A hole and its periodic images can pull an empty level under the filled ones, and the lowest state then has electrons in that level, which sudden photoemission need not put there. Where that happened or was likely, or the run didn't settle, the value is instead that of the state which direct minimisation reaches from the ground state's orbitals, with no empty bands, of which VASP warns. That is so in r²SCAN and PBEsol for Hf215 in the clean stack and Hf235 in the clean stack."], "conventions": "A shift is positive where the binding energy is higher, and counts from a layer's mean line in the clean stack: O 1s and Hf 4f from that of the amorphous HfO₂ and Si 2p from that of the Si. A mean line is that of the layer's regular inner atoms, with their mean initial state and the mean screening of up to three of them. A shift's initial-state part is that of the core's Kohn–Sham level in the ground state, and its final-state part is the rest, which comes from how the hole is screened. Each binding energy is calculated as a difference from the same line in a gas, and put on an absolute scale by the measured O 1s at 539.9 eV in H₂O (as given in Huang, J. Chem. Theory Comput., 20, 7990, 2024) and Si 2p at 107.3 eV in SiH₄ (as given in Ozaki, arXiv:1607.05544, 2016). A shift uses no measured value. The valence edge of Si is its bulk's, at the layer's middle in the clean stack, in each functional's own bands, and a crystal's includes spin–orbit coupling. Its distance from this cell's last filled level is our DFT code's, with r²SCAN's for PBEsol. A measurement from the Fermi level is higher by that level's height over the edge. An IAO charge is an atom's charge in our DFT code's intrinsic atomic orbitals, in HSE06, without the hole. Atoms keep their numbers in the clean stack. A depth counts from the plane that divides two layers, which an interface's own atoms can lie on either side of. Interface 1 is the upper (001) face of Si under HfO₂. Interface 2 is the lower (001) face of Si under HfO₂. Added atoms follow the last. A change is an atom's binding energy with the defect, less its own in the clean stack. Places in Å count from the defect's centre, with z across the layers. A size check is what a cell of twice the area, relaxed again, would add to a line's initial-state part, going by the potential at that atom in our DFT code's HSE06. The values don't include it.", "mean_lines_of_the_clean_stack": [{"line": "Si 2p", "layer": "Si", "inner_atoms": 72, "of_which_a_hole_counts_in_the_mean": 1, "shift_eV": "the zero", "Si 2p binding energy from the valence edge of Si, eV": {"HSE06": 99.17, "r²SCAN": 99.31, "PBEsol": 99.63}, "standard_deviation_of_their_initial_state_shifts_in_PBEsol_eV": 0.08, "slope_of_the_layer's_initial_state_shifts_along_z_in_PBEsol_eV_per_nm": 0.1, "part of the line that is screening by the other layers, in the continuum model, eV": 0.02}, {"line": "Hf 4f", "layer": "amorphous HfO₂", "inner_atoms": 27, "of_which_a_hole_counts_in_the_mean": 3, "shift_eV": "the zero", "Hf 4f binding energy from the valence edge of Si, less that of gaseous HfF₄ from the vacuum, eV": {"HSE06": -9.03, "r²SCAN": -8.69, "PBEsol": -8.5}, "standard_deviation_of_their_initial_state_shifts_in_PBEsol_eV": 0.25, "slope_of_the_layer's_initial_state_shifts_along_z_in_PBEsol_eV_per_nm": 0.28, "part of the line that is screening by the other layers, in the continuum model, eV": -0.06}, {"line": "O 1s", "layer": "amorphous HfO₂", "inner_atoms": 57, "of_which_a_hole_counts_in_the_mean": 3, "shift_eV": "the zero", "O 1s binding energy from the valence edge of Si, eV": {"HSE06": 529.99, "r²SCAN": 530.26, "PBEsol": 530.58}, "standard_deviation_of_their_initial_state_shifts_in_PBEsol_eV": 0.27, "slope_of_the_layer's_initial_state_shifts_along_z_in_PBEsol_eV_per_nm": 0.28, "part of the line that is screening by the other layers, in the continuum model, eV": -0.06}], "the_same_atoms_in_the_clean_stack": [{"atom": "O105", "place": "0.3 Å into the amorphous HfO₂ from interface 1", "bonds_angstrom": {"Si98": 1.676, "Si103": 1.687, "Hf138": 2.811}, "bond_angles_degrees": [100, 119, 141], "iao_charge": -0.89, "O 1s shift, eV": {"HSE06": 1.31, "r²SCAN": 1.36, "PBEsol": 1.2}, "parts_of_PBEsol's_shift_eV": {"initial_state": 1.15, "final_state": 0.05}}, {"atom": "Si90", "place": "1.7 Å into the Si from interface 1", "bonds_angstrom": {"Si98": 2.369, "Si101": 2.38, "Si82": 2.381, "Si85": 2.384}, "iao_charge": -0.19, "Si 2p shift, eV": {"HSE06": -0.04, "r²SCAN": -0.05, "PBEsol": -0.05}, "parts_of_PBEsol's_shift_eV": {"initial_state": -0.11, "final_state": 0.06}}, {"atom": "Hf141", "place": "2.2 Å into the amorphous HfO₂ from interface 1", "bonds_angstrom": {"O227": 1.975, "O109": 2.015, "O189": 2.029, "O164": 2.1, "O108": 2.172, "O145": 2.174}, "iao_charge": 1.53, "Hf 4f shift, eV": {"HSE06": -0.13, "r²SCAN": -0.16, "PBEsol": -0.2}, "parts_of_PBEsol's_shift_eV": {"initial_state": -0.11, "final_state": -0.09}}], "with_the_defect": [{"charge": "0", "net_spin_moment_mu_B": 0, "Fermi levels at which our DFT code's HSE06 has it lowest of the charges that stayed at the defect, in eV over the valence edge of Si where that layer comes nearest, in a gap of 1.13 eV": [0.0, 1.13], "place": "0.4 Å into the Si from interface 1", "new_bonds_angstrom": {"Si90–O109": 1.67, "Si101–O109": 1.66}, "broken_bonds_angstrom": {"Si90–Si101": 3.09, "O109–Hf138": 4.26, "O109–Hf141": 4.31}, "atoms_with_a_hole": [{"atom": "O105", "which": "2.0 Å from the defect's centre", "place": "0.9 Å into the amorphous HfO₂ from interface 1", "bonds_angstrom": {"Si103": 1.626, "Hf138": 2.084}, "bond_angles_degrees": [131], "iao_charge": -0.88, "O 1s shift, eV": {"HSE06": -0.27, "r²SCAN": -0.22, "PBEsol": -0.3}, "parts_of_PBEsol's_shift_eV": {"initial_state": -0.23, "final_state": -0.07}, "change_eV": {"HSE06": -1.58, "r²SCAN": -1.58, "PBEsol": -1.5}, "parts_of_PBEsol's_change_eV": {"initial_state": -1.38, "final_state": -0.12}, "size_check_eV": 0.0}, {"atom": "Si90", "which": "2.1 Å from the defect's centre", "place": "1.9 Å into the Si from interface 1", "bonds_angstrom": {"O109": 1.674, "Si85": 2.377, "Si82": 2.377}, "bond_angles_degrees": [103, 108, 112], "iao_charge": 0.56, "Si 2p shift, eV": {"HSE06": 1.24, "r²SCAN": 1.18, "PBEsol": 1.04}, "parts_of_PBEsol's_shift_eV": {"initial_state": 1.04, "final_state": 0.0}, "change_eV": {"HSE06": 1.27, "r²SCAN": 1.23, "PBEsol": 1.09}, "parts_of_PBEsol's_change_eV": {"initial_state": 1.15, "final_state": -0.06}, "size_check_eV": 0.0}, {"atom": "Hf141", "which": "3.7 Å from the defect's centre", "place": "2.3 Å into the amorphous HfO₂ from interface 1", "bonds_angstrom": {"O227": 1.957, "O145": 1.981, "O189": 1.984, "O164": 2.073, "O108": 2.153}, "iao_charge": 1.54, "Hf 4f shift, eV": {"HSE06": 0.28, "r²SCAN": 0.13, "PBEsol": 0.08}, "parts_of_PBEsol's_shift_eV": {"initial_state": 0.29, "final_state": -0.21}, "change_eV": {"HSE06": 0.4, "r²SCAN": 0.29, "PBEsol": 0.27}, "parts_of_PBEsol's_change_eV": {"initial_state": 0.41, "final_state": -0.14}, "size_check_eV": -0.01}], "near_atoms_angstrom": {"O105": [1.22, 1.02, 1.24], "Si90": [0.48, -1.27, -1.54], "Si89": [-1.43, 0.75, -1.48], "O109": [1.18, -2.08, -0.26], "Si103": [2.17, 2.1, 0.49], "Hf138": [1.15, 0.38, 3.22], "Si85": [2.21, -0.19, -2.76], "Si99": [-2.49, 2.66, -0.25], "Hf141": [-1.99, -1.62, 2.62], "Si84": [-0.31, 2.38, -2.78], "O226": [1.49, -1.81, 3.0], "Si93": [3.55, 1.03, -1.2], "Si101": [2.58, -2.95, -0.01], "Si92": [0.98, 3.61, -1.17], "O110": [-2.9, 2.35, 1.27], "O144": [-0.33, 1.75, 3.63], "O189": [-0.73, -0.79, 3.91]}, "PBEsol's initial-state changes of the near atoms' lines, with no hole, eV": {"O105 1s": -1.38, "Si90 2p": 1.15, "Si89 2p": 0.39, "O109 1s": 0.14, "Si103 2p": -0.3, "Hf138 4f": -0.3, "Si85 2p": -0.1, "Si99 2p": 0.26, "Hf141 4f": 0.41, "Si84 2p": -0.05, "O226 1s": 0.04, "Si93 2p": 0.0, "Si101 2p": 0.35, "Si92 2p": -0.03, "O110 1s": -0.03, "O144 1s": -0.11, "O189 1s": 0.08}}], "agreement_of_the_functionals_on_the_changes": {"margin": 0.1, "all methods": {"on_each_atom's_sign": {"agree": 3, "disagree": 0}, "on_each_pair's_order": {"agree": 3, "disagree": 0}}, "r²SCAN against HSE06": {"on_each_atom's_sign": {"agree": 3, "disagree": 0}, "on_each_pair's_order": {"agree": 3, "disagree": 0}, "mean_difference": -0.05, "mean_absolute_difference_as_percent_of_the_mean_size": 4.6, "mean_absolute_difference_in_changes_between_atoms_as_percent_of_their_mean_size": 3.9}, "PBEsol against HSE06": {"on_each_atom's_sign": {"agree": 3, "disagree": 0}, "on_each_pair's_order": {"agree": 3, "disagree": 0}, "mean_difference": -0.0767, "mean_absolute_difference_as_percent_of_the_mean_size": 12.0, "mean_absolute_difference_in_changes_between_atoms_as_percent_of_their_mean_size": 9.1}}, "median minutes for one hole on 32 CPUs, with each functional starting from the last one's orbitals": {"PBEsol": 8.3, "r²SCAN": 7.0, "HSE06": 35.1}, "run_times": ["single points of the ground state in VASP, in PBEsol, then r²SCAN, then HSE06, 2 runs (236 to 237 atoms): 3,259 to 3,714 s each on 32 vCPUs (AMD EPYC, Intel Xeon).", "single points with a core hole in VASP, in PBEsol, then r²SCAN, then HSE06, 13 runs (236 to 237 atoms): 2,179 to 6,707 s each on 32 vCPUs (AMD EPYC, Intel Xeon).", "single points with a core hole and no empty bands in VASP, from PBEsol's ground state, in PBEsol, then r²SCAN, 2 runs (237 atoms): 1,049 to 1,112 s each on 32 vCPUs (AMD EPYC)."]}